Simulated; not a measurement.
{"step": "Si3H8* → SiH3SiH2SiH2* + H*", "covered_by": "CO*, 4 in the cell, or 3.0 a nm²", "face": "Mo₃Si(110)", "about": "Part of a network of reactions for the thermal atomic layer deposition of Mo3Si on itself. The slab was cut from the crystal at rev-vdW-DF2's lattice (a = 4.891 Å), and is 6.7 Å thick, with its lowest 44% of atoms held and Si outermost. In rev-vdW-DF2 it had the lowest surface energy of 15 endings of 5 low-index faces that aren't polar, each in its smallest cell, at chemical potentials midway between those of the film's equilibria with its two neighbouring solids. In rev-vdW-DF2's tests of this slab with Cl, CO and an adatom, a finer k-mesh than the energies' moved an energy of adsorption by up to 0.008 eV (0.5%), a wider cell (where the site was the same) by 0.005 eV (0.3%), and more held layers by 0.05 eV (3.1%), where the percentages are of those energies' mean size.", "method": "Plane-wave PAW DFT in our DFT code. rev-vdW-DF2 made the structures and vibrations, from starts that learned potentials proposed, and r²SCAN+rVV10, optB88-vdW and RPBE are single points on those structures. optB88-vdW is close kin to rev-vdW-DF2, so their agreement shows little. RPBE has no dispersion, so it binds large fragments too weakly, to the slab and to each other. A star marks what is adsorbed. Energies are electronic, with no zero-point energy unless they say so. PET-MAD ran with D3 dispersion. The slab is Mo48Si24, with its lowest 32 atoms held, in a cell of 1.35 nm² by 25 Å, with a dipole correction. Its k-mesh is 2×2 shifted for structures and 3×3 shifted for energies, which are extrapolated from a Gaussian smearing of 0.2 eV. Each energy had a search for lower electronic states. rev-vdW-DF2's also tested for a magnet, and the other methods have spin only where it found one. In a bond or a structure the slab's atoms are marked (s) and the layer's (l), and z is from the slab's highest atom under the layer alone. Atoms count as bonded within 1.22 times the sum of their covalent radii plus 0.1 Å, and hollows of different stacking aren't told apart. Wavenumbers are with the slab held still, so by the reduced mass the stretch of a bond to one of its atoms is too low, by up to about half where that atom is much the lighter. The layer is held still too, so the stretch of a heavy atom's bond to one of its light atoms can be several times too low. The layer's copies are spectators, and whatever the equation names is added to them. Every structure has that same count, which stay whole on the slab but are arranged anew, and its energy is taken against the layer alone, as its own search arranged it, which needn't be the lowest way. What is added can squeeze the spectators into the rest of a small cell, which can cost more than on a wide face at this coverage. Only a metal atom that is added, bare or in a complex, may bond to spectators, and not if one of its ligands is their like. Any other bond to one counts as another species, and so as another step. Whether such a layer would form, or last at a process's temperature, isn't tested here. Each reactant and product is at its lowest found, in a cell of its own with the whole layer. But Si3H8* was sought by landing the free molecule, so a lower form may lie behind a barrier. A path may pass through such a form, and the values still count from the given one.", "the_layer_alone_in_rev-vdW-DF2": {"copies_by_their_bonds": {"C to 1 Mo": 4}}, "search": "The learned potential PET-MAD began 18 scans and 40 guesses with the bonds half made, tried tops in 64 further arrangements of the spectators, and refined the lowest. DFT tried 3 of its lowest paths, and a lower one may exist. Moves between sites, of the spectators too, are taken to be faster than the step.", "known_errors": ["Against 15 barriers of small molecules on Ru, Rh, Ir and NiAl, derived from measurements (three are those of functionals that match molecular beams, one of them RPBE), the mean absolute error was 0.41 eV (46% of the mean size) in rev-vdW-DF2, 0.50 (55%) in r²SCAN+rVV10, 0.35 (39%) in optB88-vdW and 0.16 (18%) in RPBE. On average rev-vdW-DF2 put the 7 from the gas 0.56 eV (77%) too low, the 5 splittings on the surface 0.29 eV (31%) too low and the 3 recombinations 0.28 eV (22%) too high. In rev-vdW-DF2, 29 differences between them of over 0.2 eV (0.87 on average) were 58% off, and 86% had the right sign. So rev-vdW-DF2 missed our pass mark (0.2 eV and 25%, with differences under 50% off and 85% right in sign). RPBE met it. Trends between faces are barely tested. No measured case had a halogen, a precursor or a large ligand, or was on Mo or a silicide.", "That check is of clean faces. Among spectators only two values were checked, water's binding among O on Ru and CO's barrier to burning among O on Rh (with 0.44 of a layer, against the measured 0.5), and the mean absolute error was 0.18 eV (20% of the mean size) in rev-vdW-DF2, 0.33 (37%) in r²SCAN+rVV10, 0.18 (21%) in optB88-vdW and 0.27 (30%) in RPBE. These are too few for a pass.", "A lower arrangement may exist. A fragment that is no step's reactant has seldom had such a start.", "Of 161 random states and tops on covered faces, a search twice as long from another seed found one lower by over 0.1 eV for 29 (18%), by 1.12 eV at most, and only a higher one for 25. It found one for 1 of the 2 that had none.", "In 14 random cases with no spin in the narrower cells, VASP's r²SCAN+rVV10 gave the saddles' heights over their two ends within 0.008 eV of this program's on average (1.0% of their mean size), and 0.04 eV at worst."], "outcome": "The top is a saddle that was converged on DFT's forces, with a negative curvature along its mode. DFT relaxations from its two sides gave the structures before and after it. Those could stop at 0.05 eV/Å, so either may be a shelf and no true minimum.", "top_above_the_reactants_eV": {"covered": {"rev-vdW-DF2": 0.23, "r²SCAN+rVV10": 0.25, "optB88-vdW": 0.21, "RPBE": 0.19, "range": "0.06 eV, 27% of their mean size (0.04 eV without RPBE)"}, "clean": {"rev-vdW-DF2": 0.17, "r²SCAN+rVV10": 0.2, "optB88-vdW": 0.17, "RPBE": 0.17}}, "top_above_the_free_molecule_eV": {"covered": {"rev-vdW-DF2": -1.95, "r²SCAN+rVV10": -2.02, "optB88-vdW": -1.77, "RPBE": -0.66, "range": "1.36 eV, 85% of their mean size (0.25 eV without RPBE)", "signs": "agree"}, "clean": {"rev-vdW-DF2": -1.99, "r²SCAN+rVV10": -2.06, "optB88-vdW": -1.79, "RPBE": -0.78}}, "top_above_the_products_eV": {"covered": {"rev-vdW-DF2": 0.22, "r²SCAN+rVV10": 0.33, "optB88-vdW": 0.09, "RPBE": 0.19, "range": "0.24 eV, 116% of their mean size (0.24 eV without RPBE)"}, "clean": {"rev-vdW-DF2": 0.23, "r²SCAN+rVV10": 0.34, "optB88-vdW": 0.12, "RPBE": 0.22}}, "reaction_energy_eV": {"covered": {"rev-vdW-DF2": 0.01, "r²SCAN+rVV10": -0.09, "optB88-vdW": 0.12, "RPBE": 0.0, "range": "0.21 eV, of values near zero (0.21 eV without RPBE)", "signs": "differ"}, "clean": {"rev-vdW-DF2": -0.06, "r²SCAN+rVV10": -0.14, "optB88-vdW": 0.04, "RPBE": -0.05}}, "rise_of_the_top_from_the_clean_face_eV": {"rev-vdW-DF2": 0.04, "r²SCAN+rVV10": 0.05, "optB88-vdW": 0.01, "RPBE": 0.12, "range": "0.11 eV, of values near zero (0.04 eV without RPBE)", "signs": "too near zero to tell"}, "entrance": "PET-MAD pressed the molecule through the layer onto the slab and lifted it off in several ways, and DFT relaxed only the highest point of the lowest one or two, with the height of its centre held and springs that keep its bonds from stretching far, which can raise it. A point whose layer then moved by over 0.8 Å is passed over, so the easiest way in may be lower. It lay 3.7 Å from the slab, and at -0.15 eV against the free molecule in rev-vdW-DF2. So no clear barrier over the gas was seen, but the potential may hide one further in.", "rates": {"about": "By transition-state theory, at kT/h over the highest in free energy of the top and the two sides, with no tunnelling, diffusion or count of equivalent paths. Where two fragments meet, a constant is per site, and is to be multiplied by both coverages. The adsorbate's atoms vibrate harmonically on a rigid slab, with imaginary modes and those under 50 cm⁻¹ raised to that, which understates the entropy of what is loosely bound. They leave out the layer's own vibrations and the entropy of its arrangements.", "°C": [200, 300, 400], "forward": {"rev-vdW-DF2_zero_point_change_to_the_top_eV": -0.05, "rev-vdW-DF2_prefactor_over_the_top_at_300_°C_per_s": "1.5e+13", "log10_rate_constant_per_s": {"rev-vdW-DF2": [11.2, 11.6, 11.9], "r²SCAN+rVV10": [11.0, 11.5, 11.8], "optB88-vdW": [11.4, 11.8, 12.1], "RPBE": [11.6, 12.0, 12.2], "range": [0.6, 0.5, 0.4], "range_without_RPBE": [0.4, 0.3, 0.3]}}, "backward": {"rev-vdW-DF2_zero_point_change_to_the_top_eV": -0.04, "rev-vdW-DF2_prefactor_over_the_top_at_300_°C_per_s": "1.2e+13", "log10_rate_constant_per_s": {"rev-vdW-DF2": [11.1, 11.5, 11.8], "r²SCAN+rVV10": [9.9, 10.5, 11.0], "optB88-vdW": [12.6, 12.7, 12.8], "RPBE": [11.5, 11.8, 12.0], "range": [2.7, 2.2, 1.8], "range_without_RPBE": [2.7, 2.2, 1.8]}}, "from_the_gas": {"about": "Of an ideal gas that is trapped at every collision, and then either leaves or takes this step, on 15 sites a nm². It assumes a free way to where the path begins, which may be a ready hole in the layer, so the real chance may be orders of magnitude lower.", "collisions_per_site_and_s_at_10_Pa": [8400.0, 7600.0, 7000.0], "log10_chance_per_collision_if_the_way_in_is_free": {"rev-vdW-DF2": [0.0, 0.0, 0.0], "r²SCAN+rVV10": [0.0, 0.0, 0.0], "optB88-vdW": [0.0, 0.0, 0.0], "RPBE": [0.0, -0.3, -0.9], "range": [0.0, 0.3, 0.9], "range_without_RPBE": [0.0, 0.0, 0.0]}}}, "in_rev-vdW-DF2": {"apart": {"Si3H8*": "Si to 1 Mo; H to 1 Mo (×3); Si to 2 Mo and 2 Si", "H*": "H to 3 Mo", "SiH3SiH2SiH2*": "Si to 2 Mo and 1 Si; H to 1 Mo (×2); Si to 2 Mo and 2 Si"}, "along_the_path": {"before": {"eV_against_the_top_on_the_structures_mesh": -0.17, "parting_Si8–H10_Å": 1.72, "bonded": "Si to 1 Mo; H to 1 Mo (×3); Si to 2 Mo and 2 Si"}, "top": {"eV_against_the_top_on_the_structures_mesh": 0.0, "parting_Si8–H10_Å": 2.32, "bonded": "Si to 1 Mo; H to 1 Mo (×3); Si to 2 Mo and 2 Si"}, "after": {"eV_against_the_top_on_the_structures_mesh": -0.04, "parting_Si8–H10_Å": 2.7, "bonded": "Si to 1 Mo; H to 1 Mo (×2); Si to 2 Mo and 2 Si; H to 1 Mo and 1 Si"}}, "at_the_top": {"bonds_to_the_slab_Å": {"Si1–Mo(s)": [2.9], "H2–Mo(s)": [1.83], "Si8–Mo(s)": [2.56, 2.73], "Si8–Si(s)": [2.75, 2.76], "H10–Mo(s)": [1.8], "H11–Mo(s)": [1.85]}, "own_bonds_Å": {"Si1–H2": 1.61, "Si1–H3": 1.5, "Si1–H4": 1.5, "Si1–Si5": 2.35, "Si5–H6": 1.5, "Si5–H7": 1.5, "Si5–Si8": 2.38, "Si8–H9": 1.51, "Si8–H11": 1.68}, "bader_charge_e": -0.48, "bader_charges_e": {"Si1": 1.73, "Si5": 1.35, "Si8": 1.02}, "work_function_eV": {"the_layer_alone": 5.27, "with_it": 5.04}, "wavenumbers_cm-1": "536i 60 77 90 126 181 196 258 346 385 415 436 466 524 539 571 608 637 660 691 728 878 886 1216 1249 1430 1541 1664 2022 2090 2111 2122 2129", "to_the_nearest_spectators_Å": ["H2–C(l) 2.90", "Si8–C(l) 3.89", "H4–C(l) 4.56"], "structure_Å": "Si1 0.00 0.00 2.31; H2 0.45 1.18 1.31; H3 -0.72 0.93 3.23; H4 -0.95 -1.08 1.90; Si5 2.02 -0.80 3.20; H6 2.30 -0.16 4.53; H7 1.91 -2.28 3.40; Si8 3.81 -0.35 1.70; H9 4.99 -0.07 2.61; H10 2.92 1.72 1.16; H11 4.37 -1.91 1.39; Mo(s) 0.26 0.80 -0.47; Mo(s) 4.26 -1.97 -0.46; Mo(s) 3.46 1.04 -0.42; Si(s) 1.84 -1.14 -0.05; Si(s) 5.87 0.23 -0.04; C(l) -0.52 3.89 1.59; C(l) 7.45 -1.71 1.58; C(l) -3.57 -4.79 1.61"}}, "doubts": ["Some of these results are doubtful; see the notes after them."], "notes_on_the_results": {"doubts": ["On PET-MAD 6 of 56 starts of Si3H8* broke up, so it may split where it reaches the slab, as most of those starts put it in a ready hole in the layer. Its state is only the lowest that stayed whole.", "On PET-MAD 9 of 48 starts of Si3H8* on the clean face broke up, so it may split as it lands. Its state is only the lowest that stayed whole."]}, "run_times": ["a search for a fragment's layers with the learned potential PET-MAD (112 atoms): 2,717 s on 16 vCPUs (AMD EPYC).", "anneals by molecular dynamics, and relaxations with a learned potential, and not DFT (80 atoms): 145 s on one shared H100.", "relaxations with a learned potential, and not DFT (80 atoms): 2 s on one shared H100.", "rev-vdW-DF2 relaxation of a slab in our DFT code, 5 runs (80 atoms): 59 to 169 s each on 16 vCPUs (AMD EPYC, Intel Xeon).", "rev-vdW-DF2 single point on a slab in our DFT code, with a search for lower electronic states, 4 runs (80 to 91 atoms): 67 to 487 s each on 16 vCPUs (AMD EPYC, Intel Xeon).", "a search for a fragment's poses with the learned potential PET-MAD (83 atoms): 602 s on 16 vCPUs (AMD EPYC).", "a search for a step's saddles with the learned potential PET-MAD, 2 runs (83 to 91 atoms): 539 to 791 s each on 16 vCPUs (AMD EPYC).", "a search for a fragment's poses among spectators with the learned potential PET-MAD (91 atoms): 697 s on 16 vCPUs (Intel Xeon).", "rev-vdW-DF2 search for a saddle and its ends in our DFT code, with the learned potential PET-MAD choosing the steps (91 atoms): 1,678 s on 16 vCPUs (Intel Xeon).", "r²SCAN+rVV10 single point on a slab in our DFT code, with a search for lower electronic states, 2 runs (80 to 91 atoms): 138 to 236 s each on 16 vCPUs (AMD EPYC, Intel Xeon).", "optB88-vdW single point on a slab in our DFT code, with a search for lower electronic states, 2 runs (80 to 91 atoms): 58 to 107 s each on 16 vCPUs (AMD EPYC, Intel Xeon).", "RPBE single point on a slab in our DFT code, with a search for lower electronic states, 2 runs (80 to 91 atoms): 67 to 219 s each on 16 vCPUs (Intel Xeon).", "rev-vdW-DF2 force constants of an adsorbate by finite differences in our DFT code, 2 runs (91 atoms): 709 to 811 s each on 16 vCPUs (AMD EPYC, Intel Xeon)."]}